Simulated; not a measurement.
{"formula": "TiO2", "space_group": "P4_2/mnm", "property": "relaxed structure and ground state", "method": {"name": "r²SCAN", "program": "VASP 6.6.1", "in_general": "The crystal is relaxed with density functional theory in VASP, a plane-wave PAW code, using r²SCAN, a meta-GGA functional, with spin. DFT starts from a learned potential's guess (PET-MAD or PET-OMat) where that lies near the starting structure, and from the starting structure too where the guess goes far. A few collinear magnetic orders are tried wherever a moment survives, and the relaxation keeps the starting symmetry unless such an order lowers it. All this is at 0 K, for perfectly ordered crystals, without zero-point energy, spin–orbit coupling, a Hubbard U or long-range dispersion forces. VASP gives the energies, forces and stresses, and our own optimiser moves the atoms and the cell, with the stress corrected for the finite cutoff."}, "structure": {"cell": {"a": 4.597, "c": 2.953}, "sites": [["Ti", "2a", 0, 0, 0], ["O", "4f", 0.3047, 0.3047, 0]], "relaxed_in": "r²SCAN", "starting_structure": "a measured one from the Crystallography Open Database", "before_relaxation": {"space_group": "P4_2/mnm", "cell": {"a": 4.592, "c": 2.957}, "sites": [["Ti", "2a", 0, 0, 0], ["O", "4f", 0.305, 0.305, 0]]}}, "values": {"volume_Å3_per_atom": 10.4, "density_g_per_cm3": 4.25, "formation_energy_eV_per_atom": -3.329, "cohesive_energy_eV_per_atom": 6.76, "band_gap_eV": 2.21, "least_direct_gap_eV": 2.21, "magnetic_order": "none"}, "measured": ["Measured at 300 K: a = 4.592 Å and c = 2.957 Å (Swope et al., American Mineralogist 80, 448, 1995; COD 9001681). The relaxed volume is 0.1% larger. In the measured cell, the relaxed fractional coordinates put every atom within 0.01 Å of its measured place."], "notes_on_the_results": {"notes": ["Relaxed TiO₂: space group P4_2/mnm, 6 atoms in the primitive cell, 10.40 Å³ per atom, 4.25 g/cm³", "Neighbours: Ti has 6 O (4 at 1.95 and 2 at 1.98 Å) [TiO₆ octahedron, angles 81 to 99°]. O has 3 Ti (2 at 1.95 and 1 at 1.98 Å). The shortest Ti–Ti distance is 2.95 Å.", "Formation energy: −3.329 eV per atom, from ω-Ti (space group P6/mmm, lower in r²SCAN than its usual form) and O₂ molecules.", "Cohesive energy: 6.76 eV per atom, from free atoms. The elements' own are Ti 4.67, O 2.81.", "Magnetism: no moments survive from a start with parallel spins.", "Band gap (r²SCAN): 2.21 eV, direct, at Γ."]}, "run_times": {"this_calculation": ["VASP, r²SCAN single point, 2 runs (6 atoms): 52 s (72 k-points, spin-polarised, light settings) and 80 s (300 k-points) on 4 vCPUs (AMD EPYC).", "The learned potential PET-OMat, finite-difference Hessian to precondition DFT's relaxation (6 atoms): 11 s on 4 vCPUs (AMD EPYC).", "VASP, r²SCAN relaxation (6 atoms, 72 k-points, 2 steps): 1.7 min on 4 vCPUs (AMD EPYC).", "VASP, r²SCAN single point with band energies (6 atoms, 144 k-points, bands at 119 k-points): 2.7 min on 4 vCPUs (AMD EPYC).", "Together these used 27 vCPU-minutes."]}}